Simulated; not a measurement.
{"formula": "Ni4Cu5", "space_group": "I4/mmm", "property": "altermagnetism and spin splitting", "method": {"name": "r²SCAN", "program": "dft", "known_error": "Its classing of a given order agreed with a second analysis for all 137 antiferromagnets in our tests, so it is as sure as the calculated order and structure."}, "caution": "The crystal's structure or ground state is in some doubt; see the notes after the results.", "structure": {"cell": {"a": 7.461, "c": 3.551}, "sites": [["Ni", "8i", 0.3397, 0, 0], ["Cu", "2a", 0, 0, 0], ["Cu", "8h", 0.3325, 0.3325, 0]], "relaxed_in": "r²SCAN", "starting_structure": "a calculated one from the Alexandria database"}, "values": {"is_altermagnet": false, "largest_spin_moment_within_a_sphere_μB": 0.5}, "ground_state": {"method": "r²SCAN", "program": "dft", "energy_above_hull_meV_per_atom": 44, "magnetic_order": "antiferromagnetic"}, "notes_on_the_results": {"notes": ["In the calculated order, spins are parallel out to 3.55 Å, and opposed in half of the Ni–Ni pairs at 3.58 Å and in none at 4.28 Å. The real crystal's pattern can be another.", "It isn't an altermagnet, since a translation takes one spin's atoms to the other's, which makes the two spins' bands the same at every k-point. None of the orders that were searched is one.", "The remaining notes are on the crystal's structure and ground state.", "DFT often gives a metal weak moments that the real one lacks, so this one's may not be real.", "In its magnetic order, a distortion strains the crystal by up to 0.3%, which is averaged out in the structure that is given."]}}